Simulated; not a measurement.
{"material": "amorphous Si₆₉La₃₁ oxynitride with 25% N", "family": "silicate glasses and oxynitrides", "design": {"base": "Si", "second": "La", "second_percent": 31, "third": null, "third_percent": 0, "fourth": null, "fourth_percent": 0, "nitrogen": 25}, "nominal_atomic_percent": {"La": 11.74, "N": 15.53, "O": 46.59, "Si": 26.14}, "method": "The learned potential PET-MAD-S 1.6 cooled 6 melts of about 102 atoms (starting temperature 3700 to 4200 K) at 81 to 93 K/ps, with its pressure corrected to DFT's, to 45% of their starting temperature, and then to 300 K in a few ps. r²SCAN+rVV10 then relaxed each glass's atoms and volume at 0 K. Springs kept the hot anions from pairing. So fast a quench leaves more disorder than a real glass has, and the composition may really crystallise or unmix. VASP then calculated the cells in r²SCAN+rVV10 at one k-point, without spin. A cell counts as relaxed if no force is over 0.15 eV/Å. A learned potential proposes how the ions follow a strain or a field, and directions in which it slides are pinned. That can leave one cell's modulus a fifth too high. The moduli are Voigt's averages, an upper bound. Neighbours are counted within 1.32 times the cation's usual distance to its three nearest anions, and their means are over the cations. The mean bond length averages each kind of bond's median. The formation energy is from the elements' crystals and molecules, whose runs had their own cutoff and k-meshes, with no correction. ε∞ and the Born charges are plain r²SCAN's. The spectrum is VASP's r²SCAN+U, with a U of 3 eV on La's 4f shell, in Dudarev's form. It is of independent electrons on a 2×2×2 mesh, with the empty bands raised by HSE06's shift from r²SCAN+U's levels. Tauc's line is fitted where α is 30,000 to 200,000 per cm, and no gap is given where it ends well below the cells' lowest transitions. The index is at 633 nm, from ε∞ in a finite field, with that spectrum's dispersion.", "check_against_measurements": {"summary": "Against measurements on dense films and bulk glasses of oxides and oxynitrides, this method's mean error, and its root-mean-square error in a change, were: density 1% low and 5% (45 cases); Young's modulus 18% low and 21% (29 cases); index 1% high and 3% (34 cases); dielectric constant κ 3% low and 37% (76 cases); Tauc gap 13% low and 23% (31 cases, and 1 with no value). Over amorphous materials of all sorts, they were 1% high and 2% for 50 bond lengths, and 1% high and 13% for 53 coordination numbers. No formation energy or thermal conductivity was compared. Those cases had no U on La, so the Tauc gap and the index with it haven't been compared with measurements.", "properties": {"density": {"bar": "met", "least_change_taken_as_resolved": "12%"}, "Young's modulus": {"bar": "missed, with an error in a change of 21% (23% among films), against a bar of 11% and 64% for predicting no change", "least_change_taken_as_resolved": "26%"}, "refractive index": {"bar": "missed, with an error in a change of 4.1% among films, against a bar of 3.5% and 19% for predicting no change", "least_change_taken_as_resolved": "7%"}, "dielectric constant κ": {"bar": "missed, with an error in a change of 37% (45% among films), against a bar of 15% and 90% for predicting no change", "least_change_taken_as_resolved": "57%"}, "Tauc gap": {"bar": "missed, with an error in a change of 23%, against a bar of 9% and 39% for predicting no change", "least_change_taken_as_resolved": "26%"}, "mean bond length": {"bar": "missed, with an error in a change of 2.7% among films, against a bar of 2% and 22% for predicting no change", "least_change_taken_as_resolved": "4%"}, "mean coordination number": {"bar": "missed, with an error in a change of 13% (15% among films), against a bar of 10% and 69% for predicting no change", "least_change_taken_as_resolved": "17%"}}}, "known_limit": "In the comparison with measurements, five of nine films with much La or Zr had a calculated κ of 1.6 to 1.8 times the measured one, though two of LaLuO₃ had a third too little. So a rise in κ that comes from adding either may not be real.", "density_g_per_cm3": {"mean": 3.997, "standard_error": 0.022, "cells": 6}, "youngs_modulus_gpa": {"mean": 92.346, "standard_error": 1.66, "cells": 6}, "refractive_index": {"mean": 1.833, "standard_error": 0.002, "cells": 4}, "static_dielectric_constant": {"mean": 11.389, "standard_error": 0.267, "cells": 4}, "tauc_gap_ev": {"mean": 4.951, "standard_error": 0.137, "cells": 4}, "mean_coordination": {"mean": 4.923, "standard_error": 0.025, "cells": 6}, "mean_bond_length_angstrom": {"mean": 2.049, "standard_error": 0.008, "cells": 6}, "formation_energy_ev_per_atom": {"mean": -2.732, "standard_error": 0.007, "cells": 6}, "reuss_lower_bound_on_youngs_modulus_gpa": 83.383, "neighbours": {"La": {"N": {"number": 1.403, "median_distance_angstrom": 2.605}, "O": {"number": 5.569, "median_distance_angstrom": 2.53}}, "N": {"La": {"number": 1.052, "median_distance_angstrom": 2.605}, "Si": {"number": 2.323, "median_distance_angstrom": 1.708}}, "O": {"La": {"number": 1.402, "median_distance_angstrom": 2.53}, "Si": {"number": 1.476, "median_distance_angstrom": 1.64}}, "Si": {"N": {"number": 1.385, "median_distance_angstrom": 1.708}, "O": {"number": 2.621, "median_distance_angstrom": 1.64}}}, "spectrum": {"note": "Near and below the gap it includes the defect states that so fast a quench leaves.", "photon_energy_ev": [4.0, 4.5, 5.0, 5.5, 6.0, 6.5, 7.0, 7.5, 8.0], "epsilon_2": [0.0, 0.008, 0.028, 0.163, 0.389, 0.818, 1.369, 1.958, 2.523]}, "notes_on_the_results": {"remarks": ["HSE06's highest filled and lowest empty levels at Γ, which may be a defect's, lie 4.74, 4.20, 4.68, 5.15 eV apart in the cells. It puts the six levels on each side of the gap 0.99 eV further apart, on average, than r²SCAN+U does.", "Tauc's line is fitted to the cells' mean r²SCAN+U spectrum of independent electrons, raised by that much, where α is 30,000 to 200,000 cm⁻¹. α first reaches 10,000 cm⁻¹ at 5.30 eV and 100,000 cm⁻¹ at 6.40 eV.", "The cells' own indices are 1.828, 1.834, 1.831, 1.839, and those cells' mean density is 4.025 g/cm³."]}, "run_times": ["melt and quench on the learned potential PET-MAD-S 1.6 (with VASP's single points, to correct its pressure), 6 runs (100 to 103 atoms): 8,063 to 8,681 s each on 4 vCPUs (AMD EPYC).", "r²SCAN+rVV10 relaxation in VASP, 6 runs (100 to 103 atoms): 545 to 1,357 s each on 16 vCPUs (AMD EPYC, Intel Xeon).", "r²SCAN response to a field in VASP, 4 runs (103 atoms): 1,568 to 2,283 s each on 16 vCPUs (AMD EPYC, Intel Xeon).", "r²SCAN+rVV10 force constants in VASP, 4 runs (103 atoms): 837 to 1,593 s each on 16 vCPUs (AMD EPYC).", "r²SCAN+rVV10 elastic constants in VASP, 6 runs (100 to 103 atoms): 950 to 3,047 s each on 16 vCPUs (AMD EPYC).", "HSE06 levels in VASP, 4 runs (103 atoms): 201 to 342 s each on 16 vCPUs (AMD EPYC).", "r²SCAN+U levels in VASP, 4 runs (103 atoms): 163 to 226 s each on 4 vCPUs (AMD EPYC).", "r²SCAN+U optical spectrum in VASP, 4 runs (103 atoms): 843 to 1,099 s each on 16 vCPUs (AMD EPYC)."]}